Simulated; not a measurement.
{"formula": "Ti6Sn2P", "space_group": "P-62m", "property": "electric field gradients and quadrupole couplings", "method": {"name": "r²SCAN", "program": "dft", "known_error": "In our tests on 74 crystals, 83 quadrupole couplings of various elements lay typically 10% from the measured ones, and within 25% four times in five, though small ones can be far off."}, "notes": ["The gradients are for atoms at rest. Vzz is the tensor's principal value of largest size. A coupling is the size of eQVzz/h, for the isotope's tabulated quadrupole moment Q (Stone, IAEA, INDC(NDS)-0833, 2021). A site's number counts its element's sites in the structure's order.", "Spin–orbit coupling is left out, which can move the gradients at and beside Sn. In our tests it moved some heavy elements' by next to nothing, and Bi's in Bi₂Se₃ by over half."], "caution": "Some of these results are doubtful; see the notes after them.", "values": {"sites": {"Ti1": {"Vzz_1e21_V_per_m2": -1.77, "asymmetry": 0.57, "Vzz_axis": "at right angles to c", "isotope": "49Ti", "quadrupole_coupling_size_MHz": 10.6, "highest_NQR_line_MHz": 2.19}, "Ti2": {"Vzz_1e21_V_per_m2": 1.95, "asymmetry": 0.68, "Vzz_axis": "at right angles to c", "isotope": "49Ti", "quadrupole_coupling_size_MHz": 11.6, "highest_NQR_line_MHz": 2.37}, "Sn": {"Vzz_1e21_V_per_m2": 13.9, "asymmetry": 0.0}, "P": {"Vzz_1e21_V_per_m2": -2.01, "asymmetry": 0.0}}}, "structure": {"cell": {"a": 7.143, "c": 3.557}, "sites": [["Ti", "3f", 0.2371, 0, 0], ["Ti", "3g", 0.6265, 0, 0.5], ["Sn", "2c", "1/3", "2/3", 0], ["P", "1b", 0, 0, 0.5]], "relaxed_in": "r²SCAN", "starting_structure": "a calculated one from the Open Quantum Materials Database"}, "ground_state": {"method": "r²SCAN", "program": "dft", "energy_above_hull_meV_per_atom": 0, "magnetic_order": "none"}, "notes_on_the_results": {"notes": ["At Sn and P, a coarser mesh of k-points may change the gradient by up to a quarter, or by 0.04 × 10²¹ V/m² where it is small."]}, "run_times": {"this_property": ["r²SCAN single point with electric field gradients (9 atoms, 3,312 k-points): 22 s on 16 vCPUs (AMD EPYC).", "r²SCAN single point with electric field gradients (9 atoms, 1,458 k-points): 36 s on 4 vCPUs (AMD EPYC).", "Together these used 8.3 vCPU-minutes."]}}